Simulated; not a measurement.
{"formula": "K2AgSbCl6", "space_group": "P-1", "property": "relaxed structure and formation energy", "method": {"name": "r²SCAN+rVV10", "program": "dft"}, "notes": ["A learned potential took the relaxation's first steps, and DFT finished it. No distortion of lower symmetry was looked for, except any that an order of spins or orbitals brings, so the crystal may be unstable against one.", "The values with spin–orbit coupling rest on a further run, with no atom moved. All the others leave it out.", "The hull is built from a list of measured and predicted phases of these elements, in the same method. Most of those were relaxed by a learned potential and then loosely by DFT, which in a few left the potential's cell as it was.", "In our tests the cohesive energies of 22 transition metals missed by 0.4 eV per atom on average, and a compound carries its elements' errors in proportion.", "A label such as Cl1 counts that element's sites, in the structure's order.", "The formation energy is relative to bcc K, fcc Ag, rhombohedral Sb and Cl₂ molecules.", "r²SCAN+rVV10 puts Cu's and Ag's filled d levels too high, so such a compound's gap is typically 1 to 2 eV too narrow, and can close."], "values": {"formation_energy_eV_per_atom": -1.497, "energy_above_hull_meV_per_atom": 27, "cohesive_energy_eV_per_atom": 3.07, "band_gap_eV": 2.04, "gap_is_direct": false, "least_direct_gap_eV": 2.87, "density_g_per_cm3": 3.11, "volume_Å3_per_atom": 27.81, "magnetic_order": "none", "formation_energy_with_spin_orbit_eV_per_atom": -1.492, "band_gap_with_spin_orbit_eV": 1.99, "least_direct_gap_with_spin_orbit_eV": 2.67, "dimensions_of_bonding": 3, "is_polar": false, "nearest_neighbours_Å": {"Sb–Cl": 2.65, "Ag–Cl": 2.68, "K–Cl": 3.12}, "neighbours": {"K": "6 Cl at 3.12 to 3.45 Å [3 more Cl at 4.02 to 4.07 Å]", "Ag": "6 Cl (4 at 2.68 and 2 at 2.69 Å) [AgCl₆ octahedron, angles 86 to 94°]", "Sb": "6 Cl at 2.65 Å [SbCl₆ octahedron]", "Cl1": "1 Sb at 2.65 Å, 1 Ag at 2.68 Å (Sb–Cl–Ag 150°) and 2 K at 3.22 Å", "Cl2": "1 Sb at 2.65 Å, 1 Ag at 2.68 Å (Sb–Cl–Ag 147°) and 2 K at 3.12 and 3.45 Å", "Cl3": "1 Sb at 2.65 Å, 1 Ag at 2.69 Å (Sb–Cl–Ag 163°) and 2 K at 3.25 Å"}, "lowest_mixture_of_other_formulas": [{"formula": "K2SbCl5", "space_group": "P2_1/c", "share_of_atoms": 0.8, "formation_energy_eV_per_atom": -1.736, "structure_is_from": "the Materials Project"}, {"formula": "AgCl", "space_group": "Fm-3m", "share_of_atoms": 0.2, "formation_energy_eV_per_atom": -0.673, "structure_is_from": "the Materials Project"}], "energy_above_that_mixture_meV_per_atom": 27}, "structure": {"cell": {"a": 7.255, "b": 7.258, "c": 7.341, "alpha": 118.81, "beta": 119.73, "gamma": 90.51}, "sites": [["K", "2i", 0.2646, 0.7358, 0.4962], ["Ag", "1a", 0, 0, 0], ["Sb", "1e", 0.5, 0.5, 0], ["Cl", "2i", 0.1829, 0.6795, 0.996], ["Cl", "2i", 0.2854, 0.1538, 0.9359], ["Cl", "2i", 0.2889, 0.2931, 0.5038]], "relaxed_in": "r²SCAN+rVV10", "before_relaxation": {"source": "a calculated one from the Alexandria database", "space_group": "P-1", "cell": {"a": 7.441, "b": 7.451, "c": 7.459, "alpha": 119.58, "beta": 119.54, "gamma": 90.46}, "sites": [["K", "2i", 0.2628, 0.7306, 0.4916], ["Ag", "1a", 0, 0, 0], ["Sb", "1e", 0.5, 0.5, 0], ["Cl", "2i", 0.1902, 0.6819, 0.9947], ["Cl", "2i", 0.2767, 0.1569, 0.9232], ["Cl", "2i", 0.2972, 0.2989, 0.5052]]}}, "notes_on_the_results": {"notes": ["Through its 6 Cl, Ag shares corners with 6 Sb. Through its 6 Cl, Sb shares corners with 6 Ag. That count leaves out K.", "Another structure of this formula, one from OQMD in space group P2_1/c, lies 16 meV per atom below the crystal. That structure has a formation energy of −1.513 eV per atom and 27.1 Å³ per atom, and is listed with 20 atoms in its primitive cell. On its own mesh of k-points, that structure's gap is 2.2 eV in r²SCAN+rVV10.", "No moments survive from a start with parallel spins.", "The band gap is indirect, from the zone-boundary point k = (0, 0, 0.5) to the zone-boundary point k = (0, 0.5, 0). The least direct gap lies at a point near k = (0.55, −0.31, 0.03). Here k is in the reciprocal axes of the conventional cell."], "on_the_method": {"known_error": "On compounds with a large volume per atom in our tests, it missed measured formation enthalpies by 0.06 eV per atom and volumes by 1.7% on average. Its competing phases and elements may have used any of our builds. Put on one zero, their energies agreed within 0.13 meV per atom in nine of ten, but about one magnetic run in fifty ended in another state."}}, "run_times": {"relaxation_and_ground_state": ["The learned potential PET-MAD, first guess at the structure, which DFT may not use (10 atoms): 16 s on 4 vCPUs (AMD EPYC).", "r²SCAN+rVV10 single point, 2 runs (10 atoms, 3×3×3 k-mesh): 12 s and 18 s (spin-polarised) on 4 vCPUs (Intel Xeon).", "r²SCAN+rVV10 single point (10 atoms, 5×5×5 k-mesh): 9 s on 16 vCPUs (Intel Xeon).", "r²SCAN+rVV10 relaxation (10 atoms, 3×3×3 k-mesh, 5 steps): 4 s on 16 vCPUs (AMD EPYC).", "r²SCAN+rVV10 single point with band energies, 3 runs (10 atoms, 36 k-points): from 4 s (bands at 60 k-points) to 13 s (bands at 81 k-points) on 16 vCPUs, summing to 27 s.", "r²SCAN+rVV10 single point with band energies (10 atoms, 36 k-points, bands at 15 k-points): 22 s on 4 vCPUs (Intel Xeon).", "r²SCAN+rVV10+SOC single point with band energies (10 atoms, 3×3×3 k-mesh, bands at 10 k-points): 5 s on 16 vCPUs (AMD EPYC).", "Together these used 17 vCPU-minutes."]}}